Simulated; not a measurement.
{"formula": "In6S7", "space_group": "P2_1/m", "property": "relaxed structure and ground state", "method": {"name": "PBE", "program": "dft", "in_general": "The crystal is relaxed with density functional theory in a plane-wave PAW code, using PBE, a GGA functional, with spin. DFT starts from a learned potential's guess (PET-MAD or PET-OMat) where that lies near the starting structure, and from the starting structure too where the guess goes far. A few collinear magnetic orders are tried wherever a moment survives, and the relaxation keeps the starting symmetry unless such an order lowers it. All this is at 0 K, for perfectly ordered crystals, without zero-point energy, spin–orbit coupling, a Hubbard U or long-range dispersion forces."}, "structure": {"cell": {"a": 9.255, "b": 3.946, "c": 17.595, "beta": 102.23}, "sites": [["In", "2e", 0.0242, 0.25, 0.1023], ["In", "2e", 0.0746, 0.25, 0.6242], ["In", "2e", 0.3274, 0.25, 0.9684], ["In", "2e", 0.4771, 0.25, 0.7772], ["In", "2e", 0.6441, 0.25, 0.4534], ["In", "2e", 0.8187, 0.25, 0.6869], ["S", "2e", 0.1146, 0.25, 0.8495], ["S", "2e", 0.1674, 0.25, 0.4975], ["S", "2e", 0.2371, 0.25, 0.2294], ["S", "2e", 0.5366, 0.25, 0.0892], ["S", "2e", 0.5589, 0.25, 0.5893], ["S", "2e", 0.7478, 0.25, 0.3239], ["S", "2e", 0.8312, 0.25, 0.9674]], "relaxed_in": "PBE", "starting_structure": "a measured one from the Crystallography Open Database", "before_relaxation": {"space_group": "P2_1/m", "cell": {"a": 9.09, "b": 3.887, "c": 17.192, "beta": 101.95}, "sites": [["In", "2e", 0.0213, 0.25, 0.1044], ["In", "2e", 0.0662, 0.25, 0.6214], ["In", "2e", 0.3281, 0.25, 0.9682], ["In", "2e", 0.4704, 0.25, 0.7747], ["In", "2e", 0.6447, 0.25, 0.4535], ["In", "2e", 0.8181, 0.25, 0.6889], ["S", "2e", 0.1174, 0.25, 0.8461], ["S", "2e", 0.1654, 0.25, 0.4947], ["S", "2e", 0.2403, 0.25, 0.2283], ["S", "2e", 0.5359, 0.25, 0.0895], ["S", "2e", 0.5562, 0.25, 0.5906], ["S", "2e", 0.7563, 0.25, 0.3257], ["S", "2e", 0.8311, 0.25, 0.9675]]}}, "values": {"volume_Å3_per_atom": 24.15, "density_g_per_cm3": 4.83, "formation_energy_eV_per_atom": -0.522, "band_gap_eV": 0.35, "least_direct_gap_eV": 0.35, "magnetic_order": "none"}, "measured": ["Measured at an unlisted temperature: a = 9.090 Å, b = 3.887 Å, c = 17.192 Å and β = 101.95° (Hogg and Duffin, Acta Crystallographica 23, 111, 1967; COD 2310405). The relaxed volume is 5.7% larger. In the measured cell, the relaxed fractional coordinates put every atom within 0.09 Å of its measured place."], "notes_on_the_results": {"notes": ["Relaxed In₆S₇: space group P2_1/m, 26 atoms in the primitive cell, 24.15 Å³ per atom, 4.83 g/cm³", "Neighbours: In1, In3 and In5 have 6 S at 2.55 to 2.83 Å [InS₆ octahedron, uneven bonds, angles 84 to 99°]. In2 and In6 have 3 S at 2.55 to 2.64 Å and 1 In at 2.82 Å [InS₃, with angles of 90, 96, 98 and 100°]. In4 has 7 S at 3.09 to 3.54 Å [1 more S at 3.83 Å]. S1 has 3 In (1 at 2.55 and 2 at 2.59 Å). S2 has 3 In (1 at 2.55 and 2 at 2.65 Å). S3 has 5 In (2 at 2.58, 1 at 2.65 and 2 at 3.32 Å). S4 and S6 have 5 In (3 at 2.55 to 2.65 and 2 at 3.09 to 3.13 Å). S5 has 5 In (4 at 2.64 to 2.72 and 1 at 3.54 Å). S7 has 5 In (1 at 2.65, 2 at 2.81 and 2 at 2.83 Å).", "Formation energy: −0.522 eV per atom, from tetragonal In (space group I4/mmm) and orthorhombic S₈ (space group Fddd).", "Magnetism: no moments survive from a start with parallel spins.", "Band gap (PBE): 0.35 eV, direct, at the zone-boundary point k = (0, 0, 0.5). Here k is in the reciprocal axes of the conventional cell."]}, "run_times": {"this_calculation": ["The learned potential PET-MAD, first guess at the structure, which DFT may not use (26 atoms): 12 s on 4 vCPUs (Intel Xeon).", "PBE single point (26 atoms, 16 k-points, spin-polarised): 35 s on 4 vCPUs (AMD EPYC).", "PBE relaxation, 2 runs (26 atoms): 15 s (72 k-points, 2 steps) and 42 s (36 k-points, 11 steps) on 16 vCPUs (Intel Xeon).", "PBE single point with band energies, 2 runs (26 atoms, 40 k-points): 16 s (bands at 81 k-points) and 18 s (bands at 18 k-points) on 16 vCPUs.", "Together these used 27 vCPU-minutes."]}}